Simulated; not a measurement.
{"formula": "LaCuO2", "space_group": "R-3m", "property": "the optical frequencies, with the atoms that move in each", "method": {"name": "lattice dynamics at Γ, starting from the crystal as relaxed in vdW-DF2", "program": "VASP 6.6.1", "run_in": "vdW-DF2", "as_run": ["VASP calculated the vibrations at Γ from displacements in vdW-DF2, for the relaxed crystal."], "in_general": "The harmonic frequencies at the zone centre of the primitive cell are calculated in the ground state's own method and magnetic order, for a metal or an insulator. They leave out the longitudinal shift, anharmonicity and the rest of the zone, so they can't show that a crystal is stable. Against 15 or more crystals' measurements, r²SCAN's and HSE06's highest frequency was typically 2 or 3% off, more if soft. Our DFT code gives the force constants, or VASP the forces on displaced atoms, from which our own scripts take them. The scripts impose the crystal's symmetry and the acoustic sum rule, and find the modes."}, "notes": ["VASP calculated the vibrations at Γ from displacements in vdW-DF2, for the relaxed crystal."], "structure": {"cell": {"a": 3.924, "c": 17.456}, "sites": [["La", "3a", 0, 0, 0], ["Cu", "3b", 0, 0, 0.5], ["O", "6c", 0, 0, 0.3939]], "relaxed_in": "vdW-DF2", "starting_structure": "a measured one from the Crystallography Open Database"}, "values": {"lowest_optical_vibration_at_Γ_in_cm⁻¹": 108, "highest_vibration_at_Γ_without_the_longitudinal_shift_in_cm⁻¹": 592}, "notes_on_the_results": {"notes": ["Optical vibrations at Γ in cm⁻¹, each with the element that has the largest share of its kinetic energy: 108 (×2, 67% Cu), 189 (43% Cu), 264 (×2, 86% O), 283 (×2, 100% O), 548 (70% O), 592 (100% O). In a polar crystal these are the transverse frequencies.", "Each element's frequency in cm⁻¹, if one of its atoms moved in every primitive cell, all in step, with the other atoms held, as a root mean square over sites and directions: La 106, Cu 206 and O 375. That leaves out the forces between an atom and its own copies, the nearest 3.9 Å away, so an atom that moved alone could be far faster. The root mean square of all the frequencies at Γ, with the three acoustic ones as zero, is 290 cm⁻¹."]}, "run_times": {"this_calculation": ["VASP, vdW-DF2 forces in one displaced cell for Γ phonons, 6 runs (4 atoms, 196 k-points): 65 s to 3.2 min each on 16 vCPUs (AMD EPYC), summing to 13 min."]}}